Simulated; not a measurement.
{"property": "core-level binding energies and their shifts (XPS)", "surface": "bare wurtzite ZnO(10-10)", "species": "EtSH (ethanethiol), after a reaction on the surface. It is split into C2H5S (bonded to the surface's Zn) and H (bonded to the surface's O). Within the adsorbate 1 S–H bond opened.", "structure_from": "r²SCAN+rVV10 in our DFT code relaxed it, after a search with a learned potential. That search was for the whole adsorbate and met this product on the way, so other products may lie lower, and the barrier to it wasn't calculated. In that functional it lies at -1.74 eV from the clean slab and the free adsorbate.", "series": ["Core levels of the products of the adsorption of ethyl compounds, EtX, on bare wurtzite ZnO(10-10), changing the head group X", "Core levels of the products of the adsorption of EtSH on the bare nonpolar faces of hexagonal semiconductors, changing the compound", "Core levels of the products of the adsorption of EtSH on bare oxides, changing the oxide", "Core levels of the products of the adsorption of EtSH on wurtzite ZnO(10-10), changing how the surface is ended"], "slab": "The slab was cut from the bulk crystal, with 4 bilayers, of which the lowest 2 are held. Its back is bare and relaxed. Here its cell has 64 Zn, 64 O, 2 C, S and 6 H in all, on 1.34 nm², which makes 0.75 of the added species per nm².", "definition": "A binding energy is the energy that takes one electron out of that atom's core shell, with the other electrons relaxed and the nuclei held, as in the main line of an X-ray photoelectron spectrum (XPS). It counts from the clean face's vacuum level, with the substrate's own lines held where they are on the clean face, as spectra are aligned in practice. A measured spectrum counts from the sample's Fermi level, and so lies several eV lower, so it's the distances between the lines here, the substrate's included, that compare with one. A shift is this line less the other, so that a positive one is a higher binding energy. Its initial-state part is the change in the depth of the shell's Kohn–Sham level without a hole, and its final-state part is the rest, which is negative where the hole is better screened. Satellites, multiplets and vibrations are left out.", "method": "Plane-wave PAW DFT in VASP 6.6.1, in r²SCAN, HSE06 and PBEsol, all on that one structure, with a cutoff of 450 eV, real-space projectors, Gaussian smearing of 0.05 eV, the Γ point, and the Coulomb kernel cut off across the vacuum. The PAW files are Zn, O, C, S_GW and H. Each energy is the difference of two self-consistent total energies, with and without the hole (ΔSCF). The hole is spherical and has no spin, and the rest of the core is frozen. The runs have no spin. The electron leaves the slab. Our own classical correction turns the thin slab, with a hole in every cell, into a thick solid with one hole. It treats the hole as a charge in a layered dielectric (after Komsa and Pasquarello, Phys. Rev. Lett. 110, 095505, 2013), whose permittivity is the slab's own answer to a field in r²SCAN. With a hole the bands' fillings are held, with few or no empty bands, so VASP's warnings of too few bands and of their order are expected. The energy is minimised until a step gains under 3 meV, or for at most 16 steps (twice, if those still gain over 30), in PBEsol from the ground state's orbitals, and then in each other functional from the last one's. That aims at the state which grows out of the ground state, though where the hole pulls an empty level down, electrons can drift into it. Charges are Bader's, from critic2, and count the hole's own. They're only a rough guide to a shift, since a hole makes its atom's basin swell, and the border between two atoms of one element moves easily. So a species' gain of Bader electrons overstates what the hole draws from the slab, most of all where its atom is bonded to the surface. A bond here is a distance within about 0.4 Å of the sum of two covalent radii.", "scale": "The calculation gives only differences, so each functional is made to match one measured line of each element, which no shift depends on: S 2p3/2 at 170.2 eV in H2S gas (as given by Jolly, 1980); C 1s at 290.84 eV in CH4 gas (as given by Wang and Chong, 2025); Zn 2p3/2 at 1021.8 eV from the Fermi level in zinc (as given by the X-Ray Data Booklet), with HSE06 made to match r²SCAN on ZnMe2 gas instead; O 1s at 539.9 eV in H2O gas (as given by Ozaki et al., 2016). ", "known_errors": "Our lab check was on OH, water and small molecules on oxides, half of them on TiO₂. r²SCAN missed 14 measured shifts between two lines of one element in one sample by 0.30 eV on average, or 11% of their mean size (HSE06 by 0.31 eV and PBEsol by 0.29 eV), and by 1.1 at most, and had the right sign in 14 of the 14 of 0.2 eV or more. It missed 4 distances between lines of unlike elements by 0.34 eV on average, or 0.16% (HSE06 by 0.26 eV and PBEsol by 0.53 eV), and by 0.5 at most. That met our own marks. It had no case like this one, with such a species on this sort of substrate, so these values' errors may be larger. The scale of Zn is set in a metallic crystal, and carries over to other materials less well. On such scales r²SCAN's binding energies of gases were off from measurements by -0.1 to +0.1 eV for Sn, -1.2 to -0.3 eV for Ti, -1.1 to -0.3 eV for Cr, +0.3 to +0.4 eV for Fe and +0.2 to +0.9 eV for Co (at most 0.3%), and no other element was tested. A distance between such a line and another element's has that error too, and shifts between like compounds should be surer. On the molecules by which we chose the PAW files, r²SCAN's shifts differed on average from those of all-electron PySCF, whose whole core relaxes, by 0.29 eV for S (6%; 6 molecules; 0.05 eV in the final-state part alone), 0.05 eV for C (1%; 10 molecules; 0.03 eV in the final-state part alone), 0.14 eV for Zn (6%; 3 molecules; 0.29 eV in the final-state part alone) and 0.03 eV for O (2%; 8 molecules; 0.05 eV in the final-state part alone). In tests on a few insulators and semiconductors, a line moved by 0.03 eV on average and 0.16 at most with the holes twice as far apart, at the same coverage (21 holes, in PBEsol); by 0.03 eV on average and 0.10 at most with a thicker slab (9 holes, in PBEsol); by 0.01 eV on average and 0.08 at most with a finer k-mesh (15 holes, in PBEsol); by 0.03 eV on average and 0.13 at most with a cutoff of 600 eV and exact projectors (9 holes, in r²SCAN). Between our thin slabs of one compound, the distance of the substrate's own lines from each other varies by up to about 0.4 eV (0.7 in SrTiO₃). No shift of a surface species from a free molecule was checked against measurements, and such a one also has the error of the face's vacuum level. The lines are for this coverage, and include the field of the species in the other cells. In three PBEsol tests outside metals, a quarter of the coverage moved a line by 0.14 to 0.37 eV, or 14 to 27% of the species' change to the vacuum level. A line also depends on its structure: bonds 0.02 Å shorter moved one molecule's Hf 4f by 0.22 eV.", "substrate": {"about": "Its own lines are of a hole on one atom near the clean slab's middle, which is only 5 Å under its outermost atoms, moved by their initial-state shifts to the mean of that element's atoms there.", "binding_energy_eV": {"Zn 2p3/2": {"r²SCAN": 1026.1, "HSE06": 1026.16, "PBEsol": 1026.03}, "O 1s": {"r²SCAN": 535.47, "HSE06": 535.37, "PBEsol": 535.62}}, "electronic_permittivity_in_the_slab's_middle_in_r²SCAN": 4.7, "change_of_the_vacuum_level_from_the_clean_face's_in_r²SCAN_eV": -0.18}, "lines": [{"line": "S 2p3/2", "atom": "S1", "which_is": "S in C2H5S, bonded to C, and to Zn of the surface", "atoms_like_it_with_itself": 1, "bond_lengths_ang": {"C": [1.83], "surface Zn": [2.26]}, "hydrogen_bonds": ["accepted from O, 2.05 Å from the H"], "height_over_the_clean_face's_outermost_heavy_atom_ang": 2.0, "binding_energy_eV": {"r²SCAN": 166.65, "HSE06": 166.61, "PBEsol": 166.8}, "shifts": [{"from": "free EtSH's S bonded to H and C", "eV": {"r²SCAN": -2.52, "HSE06": -2.58, "PBEsol": -2.42}, "initial-state_part_in_r²SCAN_eV": -0.41, "final-state_part_in_r²SCAN_eV": -2.11}], "in_r²SCAN": {"bader_charge_without_and_with_the_hole_e": [-0.51, -0.28], "species'_gain_of_bader_electrons_with_the_hole": 0.36, "correction_for_the_hole's_images_already_included_eV": 2.7}}, {"line": "C 1s", "atom": "C2", "which_is": "C in C2H5S, bonded to 2 H, C and S", "atoms_like_it_with_itself": 1, "bond_lengths_ang": {"H": [1.09, 1.09], "C": [1.52], "S": [1.83]}, "height_over_the_clean_face's_outermost_heavy_atom_ang": 3.1, "binding_energy_eV": {"r²SCAN": 290.28, "HSE06": 290.27, "PBEsol": 290.3}, "shifts": [{"from": "free EtSH's C bonded to 2 H, C and S", "eV": {"r²SCAN": -1.26, "HSE06": -1.28, "PBEsol": -1.28}, "initial-state_part_in_r²SCAN_eV": 0.17, "final-state_part_in_r²SCAN_eV": -1.43}], "in_r²SCAN": {"bader_charge_without_and_with_the_hole_e": [-0.07, -1.07], "species'_gain_of_bader_electrons_with_the_hole": 0.23, "correction_for_the_hole's_images_already_included_eV": 2.85}}, {"line": "C 1s", "atom": "C3", "which_is": "C in C2H5S, bonded to 3 H and C", "atoms_like_it_with_itself": 1, "bond_lengths_ang": {"H": [1.09, 1.1, 1.1], "C": [1.52]}, "height_over_the_clean_face's_outermost_heavy_atom_ang": 2.4, "binding_energy_eV": {"r²SCAN": 289.85, "HSE06": 289.86, "PBEsol": 289.82}, "shifts": [{"from": "free EtSH's C bonded to 3 H and C", "eV": {"r²SCAN": -1.05, "HSE06": -1.05, "PBEsol": -1.1}, "initial-state_part_in_r²SCAN_eV": 0.49, "final-state_part_in_r²SCAN_eV": -1.54}], "in_r²SCAN": {"bader_charge_without_and_with_the_hole_e": [-0.01, -1.11], "species'_gain_of_bader_electrons_with_the_hole": 0.17, "correction_for_the_hole's_images_already_included_eV": 2.75}}, {"line": "Zn 2p3/2", "atom": "Zn4", "which_is": "surface Zn bonded to 3 O, and to S of the species", "atoms_like_it_with_itself": 1, "bond_lengths_ang": {"O": [1.9, 2.07, 2.07], "species S": [2.26]}, "height_over_the_clean_face's_outermost_heavy_atom_ang": 0.2, "binding_energy_eV": {"r²SCAN": 1026.0, "HSE06": 1026.0, "PBEsol": 1025.99}, "shifts": [{"from": "the substrate's own line", "eV": {"r²SCAN": -0.1, "HSE06": -0.16, "PBEsol": -0.04}, "initial-state_part_in_r²SCAN_eV": 0.09, "final-state_part_in_r²SCAN_eV": -0.19}], "in_r²SCAN": {"bader_charge_without_and_with_the_hole_e": [1.16, 1.71], "correction_for_the_hole's_images_already_included_eV": 2.48}}, {"line": "O 1s", "atom": "O5", "which_is": "surface O bonded to H and 3 Zn", "atoms_like_it_with_itself": 1, "bond_lengths_ang": {"H": [1.01], "Zn": [1.92, 2.04, 2.04]}, "hydrogen_bonds": ["donated to S, 2.05 Å from the H"], "height_over_the_clean_face's_outermost_heavy_atom_ang": -0.1, "binding_energy_eV": {"r²SCAN": 536.92, "HSE06": 536.87, "PBEsol": 536.97}, "shifts": [{"from": "the substrate's own line", "eV": {"r²SCAN": 1.45, "HSE06": 1.49, "PBEsol": 1.36}, "initial-state_part_in_r²SCAN_eV": 0.85, "final-state_part_in_r²SCAN_eV": 0.6}], "in_r²SCAN": {"bader_charge_without_and_with_the_hole_e": [-1.32, -0.85], "correction_for_the_hole's_images_already_included_eV": 2.44}}], "agreement_of_the_functionals": {"shifts_whose_sign_they_agree_on": 4, "shifts_whose_sign_they_disagree_on": 0, "other_shifts_within_0.1_eV_of_zero_in_one_or_more": 1, "their_mean_span": "0.10 eV, or 8% of the shifts' mean size"}, "clean_face's_top_atoms'_binding_energies_in_r²SCAN_eV": ["O bonded to 3 Zn, 0.0 Å deep: 534.74", "Zn bonded to 3 O, 0.3 Å deep: 1026.92", "Zn bonded to 4 O, 0.8 Å deep: 1025.75", "O bonded to 4 Zn, 1.0 Å deep: 535.83"], "structure": {"about": "In Å, with z along the outward normal. The atoms with lines are numbered, and the rest of the species and the slab's nearest atoms follow.", "cell_ang": [[12.903, 0.0, 0.0], [0.0, 10.392, 0.0], [0.0, 0.0, 24.0]], "atoms": ["S1 0.00 0.00 0.00", "C2 -1.46 0.31 1.06", "C3 -2.76 0.62 0.34", "Zn4 -0.22 1.29 -1.84", "O5 -0.23 -2.11 -2.10", "H -3.59 0.71 1.05", "H -2.67 1.59 -0.17", "H -3.01 -0.19 -0.36", "H -1.20 1.13 1.73", "H -1.58 -0.59 1.67", "H -0.23 -1.64 -1.20", "O -0.24 3.17 -2.09", "Zn -0.23 -4.00 -2.41", "Zn 1.45 -1.34 -2.96", "Zn -1.90 -1.32 -2.96", "O 1.35 0.59 -2.99", "O -1.79 0.60 -3.00", "Zn -3.42 1.35 -2.33", "O -3.42 -2.01 -2.04", "O -3.46 3.19 -2.06", "Zn 1.38 3.72 -2.88", "Zn -1.84 3.72 -2.90", "O -1.83 -2.05 -4.82", "O 1.37 -2.05 -4.82", "O 1.41 -4.66 -3.02", "O -1.87 -4.66 -3.02", "O 2.98 -2.02 -2.05", "Zn 2.97 1.36 -2.36", "Zn 1.35 1.21 -4.87", "O -5.05 0.56 -2.99", "Zn -1.80 1.22 -4.87", "Zn -5.06 -1.40 -2.85"]}, "run_times": ["the ground state of a slab in VASP, in PBEsol and then r²SCAN and then HSE06, with its answer to a field (137 atoms): 3,126 s on 16 vCPUs (AMD EPYC).", "a core hole of a slab in VASP, in PBEsol and then r²SCAN and then HSE06, 5 runs (137 atoms): 2,259 to 2,874 s each on 16 vCPUs (AMD EPYC, Intel Xeon)."]}